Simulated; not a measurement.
{"formula": "BaSrCu2O4", "space_group": "P4/mmm", "property": "magnetic ground state among collinear orders", "method": {"name": "r²SCAN+U (U = 3 eV on Cu)", "program": "dft", "known_error": "It can choose the wrong order, or give one to a crystal that really has none, and on three antiferromagnets of divalent Cu in our tests, r²SCAN with a U made the strongest coupling 1.3 to 1.9 times the measured one. Its competing phases and elements may have used any of our builds. Put on one zero, their energies agreed within 0.13 meV per atom in nine of ten, but about one magnetic run in fifty ended in another state."}, "notes": ["The moments are spins alone, and a site's is that within a sphere whose radius is about 0.4 of its atom's shortest bond.", "In our tests on ten oxides and oxychlorides of divalent Cu, the gap in r²SCAN with a U missed measured ones by 0.4 eV on average, and was from 1.0 too narrow to 0.4 too wide."], "caution": "Some of these results are doubtful; see the notes after them.", "values": {"magnetic_order": "antiferromagnetic", "kind_of_order_is_decided_in_this_method": true, "net_moment_μB_per_formula_unit": 0.0, "site_moments_μB": {"Cu": [0.53, -0.53]}, "list_of_orders": [{"order": "the ground state's order (spins opposed in all of the Cu–Cu pairs at 3.34 Å, all at 3.91 Å and all at 3.95 Å)", "energy_meV_per_magnetic_atom": -130}, {"order": "spins opposed in all of the Cu–Cu pairs at 3.34 Å, none at 3.91 Å and all at 3.95 Å", "energy_meV_per_magnetic_atom": -130}, {"order": "spins opposed in none of the Cu–Cu pairs at 3.34 Å, all at 3.91 Å and all at 3.95 Å", "energy_meV_per_magnetic_atom": -129}, {"order": "spins opposed in none of the Cu–Cu pairs at 3.34 Å, none at 3.91 Å and all at 3.95 Å", "energy_meV_per_magnetic_atom": -128}, {"order": "parallel spins (0.1 μB on Cu)", "energy_meV_per_magnetic_atom": 0}]}, "structure": {"cell": {"a": 3.953, "c": 7.239}, "sites": [["Ba", "1a", 0, 0, 0], ["Sr", "1b", 0, 0, 0.5], ["Cu", "2h", 0.5, 0.5, 0.2698], ["O", "4i", 0, 0.5, 0.266]], "relaxed_in": "r²SCAN+U (U = 3 eV on Cu)", "starting_structure": "a calculated one from the Materials Project"}, "ground_state": {"method": "r²SCAN+U", "program": "dft", "energy_above_hull_meV_per_atom": 37}, "notes_on_the_results": {"notes": ["By their coarse meshes of k-points, the list's energies can be several meV off.", "Spins are opposed in all of the Cu–Cu pairs at 3.33 Å and in all at 3.91 Å. The spins form alternating (112) layers, 2.2 Å apart. The pairs that O bridges at over 140° are Cu–O–Cu at 3.95 Å (178°), all opposed.", "This is the lowest state found from 15 collinear starts. The list's distances and energies, per Cu, are from rougher runs with fewer k-points, on the structure relaxed from parallel spins. With the two compared states relaxed and with the full k-points, this state lies 115 meV per Cu below the state without moments. The list leaves out further states, from −24 up. In the list, the state at 0 is a metal.", "The electrons with a U may settle in several states, and this is the lowest that a search found in this cell."]}}